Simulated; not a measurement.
{"formula": "AgGaTe2", "space_group": "R3m", "property": "lattice thermal conductivity", "of": {"temperature_K": 300}, "method": {"name": "the phonons' Boltzmann equation with three-phonon, four-phonon and isotope scattering but none by electrons, and wave-like tunnelling between branches, on forces from r²SCAN+rVV10", "program": "The DFT code, phono3py 4.13 and FourPhonon 1.3, with our own scripts for the force constants", "known_error": "In our test on six metals, against the lattice's part in published calculations that have the electrons' scattering, three came within 15% and three were about 2 to 4 times too high, and four carbides and nitrides that we checked for their high values were 4 to 9 times too high."}, "notes": ["The crystal is taken as perfectly ordered, and any mixing of its elements on one kind of site, as in a solid solution, would usually lower the conductivity, and greatly if their masses differ widely.", "The conductivity is a mean over directions, for the perfect lattice as it is at 0 K, whether or not that survives to this temperature.", "The force constants were fitted to the forces in 150 randomly displaced supercells, without the long-range forces of Born charges, which need a gap.", "The strongest bonds set the cubic forces' share, which says little of a loosely held atom.", "The carriers' medians are weighted by the heat that each mode carries, and that of the free path needn't be the product of the other two. These medians follow whichever modes still carry the heat, so more scattering can raise them.", "Branches are counted from the lowest at each wavevector.", "The phonons' mesh has 3,249 wavevectors, and a listed mode's share of the heat is that of all its equivalent wavevectors together. The modes nearest Γ also stand for the longer waves that the mesh misses, so their shares, and those of the lowest frequencies, depend on the mesh. The four-phonon rates are sampled at random, so the lifetime and share of a mode that is scattered mostly that way can be far off.", "Tunnelling between branches is in the conductivity, and is left out of the shares of the heat and of the medians.", "An element's sites are numbered in the order in which the structure lists them.", "The heat capacity and the diffusivity too are the vibrations' alone.", "The supercells' electrons are smeared by 0.2 eV, which weakens any anomaly that comes from the Fermi surface.", "Wavevectors q are in the reciprocal axes of the conventional cell.", "The values leave out spin–orbit coupling.", "The remaining notes are on the crystal's structure and ground state.", "r²SCAN+rVV10 puts Cu's and Ag's filled d levels too high, so such a compound's gap is typically 0.6 to 1.1 eV too narrow, and can close."], "caution": "Some of these results are doubtful; see the notes after them.", "values": {"conductivity_W_per_m_K": 1.5, "conductivity_by_axis_W_per_m_K": {"a": 1.7, "b": 1.7, "c": 1.2}, "isotopically_pure_conductivity_W_per_m_K": 1.5, "conductivity_in_100_nm_grains_W_per_m_K": 1.1, "conductivity_by_axis_within_one_100_nm_grain_W_per_m_K": {"a": 1.2, "b": 1.2, "c": 0.7}, "frequency_below_which_heat_is_carried_in_100_nm_grains_cm-1": {"50%": 44, "90%": 87}, "percent_of_heat_by_the_lowest_three_branches_in_100_nm_grains": 52, "lattice_thermal_diffusivity_mm2_per_s": 1.2, "isochoric_heat_capacity_MJ_per_m3_K": 1.31, "heat_carriers": {"median_free_path_nm": 12, "median_speed_km_per_s": 1.4, "median_lifetime_ps": 7.8, "percent_of_heat_capacity_that_carries_half_the_heat": 1.7}, "frequency_below_which_heat_is_carried_cm-1": {"50%": 26, "90%": 75}, "percent_of_heat_by_frequency_cm-1": {"0 to 10": 18, "10 to 20": 23, "20 to 30": 13, "30 to 40": 7, "40 to 50": 8, "50 to 60": 10, "60 to 70": 9, "70 to 80": 4, "80 to 90": 3, "90 to 100": 2, "over 100": 3}, "percent_of_heat_by_branch": {"1": 15, "2": 33, "3": 19, "4": 13, "5": 17, "6": 3, "7 to 12": 1}, "modes_that_carry_the_most_heat": [{"branch": 2, "at": "q = (1/19, 0, 0)", "equivalent_wavevectors": 6, "frequency_cm-1": 7, "speed_km_per_s": 1.6, "lifetime_ps": 570, "percent_of_heat": 10.6}, {"branch": 3, "at": "q = (1/19, 0, 0)", "equivalent_wavevectors": 6, "frequency_cm-1": 14, "speed_km_per_s": 3.1, "lifetime_ps": 53, "percent_of_heat": 3.7}, {"branch": 1, "at": "q = (1/19, 0, 0)", "equivalent_wavevectors": 6, "frequency_cm-1": 6, "speed_km_per_s": 1.3, "lifetime_ps": 190, "percent_of_heat": 2.4}, {"branch": 3, "at": "q = (1/19, 0, 1/3)", "equivalent_wavevectors": 6, "frequency_cm-1": 22, "speed_km_per_s": 3.2, "lifetime_ps": 31, "percent_of_heat": 2.2}, {"branch": 3, "at": "q = (0, 0, 1/3)", "equivalent_wavevectors": 2, "frequency_cm-1": 18, "speed_km_per_s": 3.5, "lifetime_ps": 53, "percent_of_heat": 2.0}, {"branch": 1, "at": "q = (0, 0, 1/3)", "equivalent_wavevectors": 2, "frequency_cm-1": 7, "speed_km_per_s": 1.3, "lifetime_ps": 320, "percent_of_heat": 1.8}, {"branch": 2, "at": "q = (0, 0, 1/3)", "equivalent_wavevectors": 2, "frequency_cm-1": 7, "speed_km_per_s": 1.3, "lifetime_ps": 320, "percent_of_heat": 1.8}, {"branch": 2, "at": "q = (0, 1/19, 1/3)", "equivalent_wavevectors": 6, "frequency_cm-1": 11, "speed_km_per_s": 1.6, "lifetime_ps": 99, "percent_of_heat": 1.7}], "heat_capacity_weighted_anharmonic_linewidth_percent_of_frequency": 5.1, "that_linewidth_without_four_phonon_scattering_percent": 3.0, "cubic_forces_at_classical_thermal_displacements_percent_of_harmonic": 25, "four_phonon_percent_of_heat_carrying_phonons_scattering": 33, "tunnelling_percent_of_conductivity": 4}, "measured": ["Measured on AgGaTe2 (chalcopyrite, I-42d): thermal conductivity 1 W/(m K) (300 K).", "Measured on AgGaTe2 (I-42d): thermal conductivity 1.94 W/(m K) (polycrystal, 295 K, laser flash)."], "structure": {"cell": {"a": 4.451, "c": 21.499}, "sites": [["Ag", "3a", 0, 0, 0], ["Ga", "3a", 0, 0, 0.4881], ["Te", "3a", 0, 0, 0.3703], ["Te", "3a", 0, 0, 0.8701]], "relaxed_in": "r²SCAN+rVV10", "starting_structure": "a calculated one from the Alexandria database"}, "ground_state": {"method": "r²SCAN+rVV10", "program": "dft", "energy_above_hull_meV_per_atom": 106, "magnetic_order": "none"}, "notes_on_the_results": {"notes": ["In r²SCAN+rVV10 the crystal has no gap, or one of under 0.1 eV. Heat that electrons carry, which is most of a good metal's, is left out, and so is their scattering of phonons. In our test, InAs, InSb and black phosphorus, whose calculated gaps are under 0.1 eV, came within 13% of their measured conductivities. Cu, TiC and θ-TaN came within 15% of the lattice's part in published calculations that have that scattering, but W was 4 times as high. Al was about 2 to 3.5 times as high as published even without it. TiN, HfN, TaC and NbC, which were checked for their high values, were 4 to 9 times as high as published lattice parts.", "The conductivity would be 57% higher without four-phonon scattering, and 2% lower in the relaxation-time approximation.", "Our own correction for the longest sound waves, which phono3py's mesh samples poorly, gives 12% of the conductivity.", "The grains' walls are taken to scatter every phonon. The conductivity in grains includes 0.06 W/(m K) of tunnelling, which was calculated again with the walls' scattering added to the modes' widths. The values by axis within one grain include tunnelling.", "Tunnelling isn't calculated again for the mean values without four-phonon scattering and with one isotope of each element, but is held at 0.06 W/(m K).", "By the fitted force constants, the lowest optical mode at Γ is 28 cm⁻¹, moving the atoms mostly perpendicular to c, with 57% of its kinetic energy on Te (35% on Te2 and 21% on Te1), 24% on Ag and 19% on Ga; and the lowest mode of the waves that double the cell, at q = (0, 1/2, 1), is 12 cm⁻¹, moving the atoms mostly perpendicular to c, with 54% of its kinetic energy on Ag and 46% on Te (45% on Te1). Under 40 cm⁻¹ the fit can be off by tens of cm⁻¹, and can hide a weak instability. A mode can be low because its atoms are heavy, so these shares needn't show which atom is held most loosely.", "At 300 K its phonons are strongly damped. Heat then also shifts their frequencies, which is left out, and can change the value by a third or more.", "A separate calculation of its harmonic spectrum, by frozen waves, found no imaginary mode at its own wavevectors.", "The remaining notes are on the crystal's structure and ground state.", "The crystal lies 106 meV per atom above another structure of this formula, a measured one (COD 1509354) in space group I-42d.", "Spin–orbit coupling takes the ground state's density of states at the Fermi level from 0.18 to 0.14 per eV per atom."]}, "run_times": {"this_property": ["Drawing of randomly displaced supercells: 1 s on 4 vCPUs (AMD EPYC).", "r²SCAN+rVV10 single point, 154 runs: from 5 s (16 atoms, 3×3×3 k-mesh) to 46 s (28 atoms, 36 k-points) on 16 vCPUs, summing to 48 min.", "phono3py and FourPhonon, phonon Boltzmann transport with three-phonon scattering and randomly sampled four-phonon processes, after a fit of force constants to given forces (4 atoms, 3,249 three-phonon q-points): 2.2 min on 16 vCPUs (Intel Xeon).", "Together these used 13 vCPU-hours."]}}